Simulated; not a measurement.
{"formula": "Na3Bi2USe6", "space_group": "C2/m", "property": "band gap", "method": {"name": "HSE06, without phonons or spin–orbit coupling", "program": "dft", "known_error": "We have no test on such magnets, and in our tests on four magnetic dioxides of actinides HSE06 missed the measured gap by 0.3 eV on average."}, "notes": ["Whether the gap is direct is judged in the zone of the magnetic cell, which is twice as large as the crystal's primitive cell and folds its bands.", "Spin–orbit coupling, which is left out, may narrow or close this gap.", "In our tests on 266 insulators with bismuth, it took 0.45 eV off the gap in the median, and up to 1.7.", "HSE06 with spin–orbit coupling isn't set up here for magnets.", "The remaining notes are on the crystal's structure and ground state.", "A partly filled 5f shell has several states in r²SCAN, and a calculation can end in one that is up to 0.1 eV per atom above the lowest, with another gap and another ranking of the magnetic orders.", "The ground state's moments on uranium are the spins alone, without the orbital moments that spin–orbit coupling brings. The real moments on uranium, and their order, may be quite different, or they may vanish.", "r²SCAN puts the filled 5f levels of uranium too high and the empty ones too low, so the real gap may be much wider than r²SCAN's.", "r²SCAN+rVV10 can choose the wrong magnetic order, or give one to a crystal that really has none."], "values": {"band_gap_eV": 1.28, "gap_type": "indirect, but nearly direct", "least_direct_gap_eV": 1.29, "band_gap_with_spin_orbit_eV": null}, "structure": {"cell": {"a": 7.306, "b": 12.655, "c": 7.322, "beta": 109.39}, "sites": [["Na", "2a", 0, 0, 0], ["Na", "4g", 0, 0.3296, 0], ["Bi", "4h", 0, 0.1663, 0.5], ["U", "2d", 0, 0.5, 0.5], ["Se", "4i", 0.2471, 0, 0.7425], ["Se", "8j", 0.2469, 0.3331, 0.7407]], "relaxed_in": "r²SCAN+rVV10", "starting_structure": "a calculated one from the Alexandria database"}, "ground_state": {"method": "r²SCAN+rVV10", "program": "dft", "energy_above_hull_meV_per_atom": 17, "band_gap_eV": 0.48, "band_gap_with_spin_orbit_eV": 0.0, "magnetic_order": "antiferromagnetic"}, "run_times": {"this_property": ["HSE06 single point with band energies, 2 runs (24 atoms, 12 k-points, bands at 10 k-points, spin-polarised): 10 to 32 min each on 32 vCPUs (AMD EPYC).", "PBEsol+U single point, 2 runs (24 atoms, 4 k-points, spin-polarised): 11 s to 4.2 min each on 4 vCPUs (AMD EPYC).", "PBEsol+U search for the lowest filling of the orbitals (24 atoms, 4 k-points, spin-polarised, light settings): 4.1 min on 4 vCPUs (AMD EPYC).", "Together these used 23 vCPU-hours."]}}